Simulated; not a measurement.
{"property": "capture of carriers at a defect's level", "host": "hexagonal La₂O₃", "formula": "La2O3", "space_group": "P-3m1", "defect": "Cr on a site of La", "symbol": "Cr_La", "level": "(-2/-3)", "series": ["Capture at the levels of Cr_La in hexagonal La₂O₃", "Capture at the (-2/-3) level of Cr_La in hexagonal La₂O₃, alone and with a neighbouring defect", "Capture at the (-2/-3) level of defects on a site of La in hexagonal La₂O₃", "Capture at the (-2/-3) level of Cr on a cation's site, in several hosts"], "method": "Every value is calculated by DFT, and not measured, in our plane-wave PAW DFT code. Each is under its method's name: the screened hybrid HSE06; DD-r²SCAN, which is r²SCAN with a share of 1/ε∞ = 0.225 of unscreened exact exchange; the middle-range hybrid HISS; or plain r²SCAN, whose gap is too narrow. The cell has 120 sites, on r²SCAN's lattice, with one mean-value k-point and smooth cutoffs centred on 510 eV (HSE06 and HISS) and 540 eV (DD-r²SCAN and r²SCAN). Each charge's start came from a search of many sites, shapes and spins in r²SCAN and HSE06. HSE06 relaxed those starts. To find two states that a downhill path joins, one charge's structure is then given the other charge and relaxed. Each method relaxed both states at those spins, and followed each along the line through the minima, with closed shells kept unpolarised. Lower electronic states were searched for at both minima's structures, and not at the other points. The points take a looser SCF tolerance than the default, which moved a test's energy by under 0.2 meV. Where the carrier leaves its orbital on the defect, the difference of the two curves is extended as a straight line. Levels have Kumagai and Oba's correction (Phys. Rev. B 89, 195205), and count from that method's own band edges. The ions beyond the cell are added, as a second vibration that a point charge displaces, to the relaxation energies, Huang–Rhys factors, light, barriers and cross-sections. Cross-sections follow Alkauskas, Yan and Van de Walle (Phys. Rev. B 90, 075202), on each method's anharmonic curves. All take HSE06's electron–phonon coupling with the bands within 26 meV of the edge, uncorrected for the cell's charge, and a point charge's Sommerfeld factor at HSE06's harmonic mean mass. That analysis is by our own code. There is no spin–orbit coupling, dispersion term, vibrational entropy or narrowing of the gap by vibrations.", "lab_check": {"result": "This kind missed most of the marks that were set before it was compared with measurements. Only its levels passed. The figures are HSE06's, mostly for Si, Ge and GaN, and no gate oxide or silicon nitride was checked.", "levels": "Passed in HSE06 and DD-r²SCAN, and missed in the other two. 55 of 57 were found, and missed by 0.13 eV on average (10% of the gap), and by up to 0.67. DD-r²SCAN's missed by 0.13, HISS's by 0.18 and r²SCAN's by 0.28. Differences within a host missed by 0.14 eV, which is 90% of their mean size, though those over 0.2 eV had the right sign in 93% of pairs. The only three in oxides (Ga₂O₃ and ZnO) were all about 0.4 eV too shallow (34 to 71% of their depth). HSE06's gaps of GaN and AlN are 8% too narrow, and the other hybrids' 5 to 16% too wide. Oxides' gaps may be further off.", "relaxation_energies": "Missed. 20 were too large by 0.17 eV on average (53% of the measured mean), as an offset and not a factor, and the other hybrids' were larger still. In GaN about 0.07 eV of that comes from how the measured ones are defined. Changes within a host were good to 28%, and those over 0.1 eV had the right sign in 96% of pairs. Ten phonon energies were 37% too low, largely as they leave out the ions beyond the cell.", "light": "Missed. All 16 energies were too low, by 0.45 eV on average (17%; DD-r²SCAN's missed by 12% and HISS's by 11%) and by up to 1.3 in ZnO, though changes over 0.2 eV within a host all had the right sign. Ten widths in GaN were within 11% on average, but their order was unreliable.", "cross_sections": "Missed badly. 30 of 44 got a value. The 16 that release under three times their relaxation energy were off by a median factor of 10, and by up to 10⁵. The other 14 were off by a median factor of about 6,000, and by up to 10¹⁰ or more, nearly all too low, as were all 7 at attractive centres.", "barriers": "Missed. The cross-sections' own had a value for only 11, which missed by 0.02 eV on average, or as much as their size. Of the 16 classical barriers on the curves, 8 were under 0.1 eV, and the rest were 0.12 to 2.3 eV. So a high barrier or a small cross-section here doesn't show that the real capture is slow."}, "known_error": "A random sample, of 69 levels of 25 defects, was repeated in HSE06 in a cell about twice as large, at one k-point. In gaps over 2 eV the levels moved by 0.3% of the gap on average, the relaxation energies by 1.5% of their mean and the barriers by 5% of theirs. In narrower gaps those were 1.3%, 7% and 27%, the last mostly in a few cases. Cross-sections typically moved under twofold, but at worst by over 10⁵ (in Ge). By the later, fuller set of those repeats, about one in nine distances between the minima, and one in seven Huang–Rhys factors, moved by 10% or more. Searching 26 crossings in all coordinates changed their barriers by about 20% of their mean, and lowered 5 by over 0.1 eV. In a small cell, VASP's HSE06 repeated 172 sums of the two relaxation energies to 0.3% of their mean in the wider gaps, and to 0.5% in the narrower. In one more it ended in another electronic state, and was 55% higher. A barrier that rests on an extended curve is rough. Searching 47 defects again, with three times the random moves, found a state that was over 0.1 eV lower at 5 of their 154 stable charges (3%), all in oxides.", "definitions": "Q is the mass-weighted distance along the straight line from the higher charge's minimum (x = 0) to the lower's (x = 1). A charge's relaxation energy is its energy at the other's structure above its own minimum. Its phonon energy is from the cell's curvature along Q about that minimum, and its Huang–Rhys factor counts the phonons in its relaxation. A barrier on the curves is the least classical energy at which the two states meet, with the carrier at its band's edge. Tunnelling or a crossing off the line can make a real activation energy far lower, and a repulsive centre's field adds to it. Marcus's is (released − λ)²/4λ, for the mean relaxation energy λ, where the two are within twofold. A capture is inverted if it releases more than the final charge's relaxation energy. Light's energies are vertical ones, between the level and that band's edge. They're given where they lie in the gap and both charges keep the carrier on the defect, and don't show that it glows. A width is at half height, for a Gaussian. It takes one vibration along the line for all those in the cell, and so is narrower than they would give wherever soft and stiff ones both take part. A cross-section is for direct capture by many phonons alone, into one final structure, and is the coefficient over √(3kT/m), with the density-of-states mass. It leaves out capture through excited or hydrogen-like states, other vibrations, Auger capture and light, so a real one can be far larger. The carrier is taken to be in its band, though many oxides trap holes by themselves. A host's atom between the sites, with an empty site beside it, has sometimes just swung aside by about 1 Å, with its bonds whole. A small v is a vacancy.", "notes_with_values_in_HSE06_unless_they_name_another_method": ["In this host HSE06 traps a hole with no defect, about 0.29 eV from its band's edge. So a defect binds one only by as much as its level is deeper than that.", "Some of these results are doubtful; see the notes after them."], "band_gap_eV": {"HSE06": 5.24, "DD-r²SCAN": 6.03, "HISS": 5.89, "r²SCAN": 4.23}, "level_above_valence_band_eV": {"HSE06": 4.73, "DD-r²SCAN": 5.3, "HISS": 5.46, "r²SCAN": 4.02}, "distance_between_the_minima_u½Å": {"HSE06": 6.62, "DD-r²SCAN": 6.68, "HISS": 5.66, "r²SCAN": 8.24}, "longest_move_of_an_atom_Å": {"HSE06": 0.54, "DD-r²SCAN": 0.56, "HISS": 0.45, "r²SCAN": 0.83}, "part_of_each_relaxation_energy_from_ions_beyond_the_cell_eV": 0.31, "states": [{"charge": -2, "net_spin_μB": 5, "structure_in_HSE06": "One Cr lies 0.70 Å from a 7-fold site of La, with 3 O at 2.03 to 2.57 Å. Of the host's other atoms, these have drawn together: La–O from 3.68 to 2.66 Å.", "relaxation_energy_eV": {"HSE06": 0.9, "DD-r²SCAN": 0.93, "HISS": 0.95, "r²SCAN": 0.94}, "phonon_energy_meV": {"HSE06": 12, "DD-r²SCAN": 13, "HISS": 14, "r²SCAN": 15}, "Huang_Rhys_factor": {"HSE06": 54.0, "DD-r²SCAN": 54.0, "HISS": 52.0, "r²SCAN": 47.0}}, {"charge": -3, "net_spin_μB": 4, "structure_in_HSE06": "One O lies between the sites, with 4 La at 2.33 to 2.47 Å and 3 O at 2.88 to 2.91 Å. One Cr lies between the sites, with 3 O at 1.99 to 2.49 Å and 2 La at 3.17 to 3.19 Å. A 7-fold site of La is empty, 3.56 Å from the O and 1.02 Å from the Cr. A 4-fold site of O is empty, 1.11 Å from the O and 2.28 Å from the Cr. The two empty sites are 2.45 Å apart. Those two atoms are 3.35 Å apart.", "relaxation_is_a_rough_one_from_an_extended_curve_in": "HSE06, DD-r²SCAN, HISS and r²SCAN", "relaxation_energy_eV": {"HSE06": 0.98, "DD-r²SCAN": 1.02, "HISS": 1.0, "r²SCAN": 0.97}, "phonon_energy_meV": {"HSE06": 13, "DD-r²SCAN": 14, "HISS": 15, "r²SCAN": 15}, "Huang_Rhys_factor": {"HSE06": 56.0, "DD-r²SCAN": 57.0, "HISS": 51.0, "r²SCAN": 48.0}}], "electron_capture": {"reaction": "Cr_La(-2) + e⁻ → Cr_La(-3)", "centre": "repulsive", "energy_released_eV": {"HSE06": 0.51, "DD-r²SCAN": 0.74, "HISS": 0.43, "r²SCAN": 0.2}, "barrier_rests_on_an_extended_curve_in": "DD-r²SCAN and r²SCAN", "barrier_on_the_curves_eV": {"HSE06": 0.06, "DD-r²SCAN": 0.02, "HISS": 0.09}, "Marcus's_barrier_eV": {"HSE06": 0.05, "DD-r²SCAN": 0.01, "HISS": 0.07, "r²SCAN": 0.15}, "absorbed_light_that_frees_the_carrier_eV": {"HSE06": 1.41, "DD-r²SCAN": 1.67, "HISS": 1.38, "r²SCAN": 1.14}, "direct_multiphonon_cross_section_at_300_K_cm²": {"HSE06": 1e-17, "DD-r²SCAN": 5.2e-17, "HISS": 2.7e-18}, "its_range_among_the_hybrids_in_decades": 1.3, "in_HSE06": {"coupling_eV_per_u½Å": 0.017, "coupling_taken_at": "Cr_La(-3)", "Sommerfeld_factor_at_300_K": 0.0037, "coefficient_at_300_K_cm³_per_s": 1.1e-10, "cross_section_cm²": {"150 K": 6.6e-19, "450 K": 3.3e-17}, "its_activation_energy_near_300_K_eV": 0.09}}, "hole_capture": {"reaction": "Cr_La(-3) + h⁺ → Cr_La(-2)", "centre": "attractive", "energy_released_eV": {"HSE06": 4.73, "DD-r²SCAN": 5.3, "HISS": 5.46, "r²SCAN": 4.02}, "barrier_on_the_curves_eV": {"HSE06": "over 2.5", "DD-r²SCAN": "over 2.5", "HISS": "over 2.5", "r²SCAN": "over 2.5"}, "Marcus's_barrier_eV": {"HSE06": "over 2.5", "DD-r²SCAN": "over 2.5", "HISS": "over 2.5", "r²SCAN": 2.48}, "emitted_light_eV": {"HSE06": 3.83, "DD-r²SCAN": 4.37, "HISS": 4.51, "r²SCAN": 3.09}, "its_width_at_0_K_eV": {"HSE06": 0.37, "DD-r²SCAN": 0.37, "HISS": 0.39, "r²SCAN": 0.35}, "doubts_on_the_cross_section": "In HSE06 the capture releases over three times its relaxation energy, where one vibration gives far too little, and other routes usually take over. An attractive centre often captures much faster through its hydrogen-like states.", "direct_multiphonon_cross_section_at_300_K_cm²": {"HSE06": "under 1e-24", "DD-r²SCAN": "under 1e-24", "HISS": "under 1e-24"}, "in_HSE06": {"coupling_eV_per_u½Å": 0.0027, "coupling_taken_at": "Cr_La(-3)", "Sommerfeld_factor_at_300_K": 25.0}}, "agreement_between_methods": {"the_level_lies": {"in the gap's upper half": "HSE06, DD-r²SCAN, HISS and r²SCAN"}, "the_lower_barrier_on_the_curves_is": {"the electron's": "HSE06, DD-r²SCAN, HISS and r²SCAN"}, "the_electron's_capture_is": {"not inverted": "HSE06, DD-r²SCAN, HISS and r²SCAN"}, "the_hole's_capture_is": {"inverted": "HSE06, DD-r²SCAN, HISS and r²SCAN"}, "range_of_λ_among_the_hybrids_as_percent_of_its_mean": 4}, "atoms_in_HSE06": {"orbital_that_takes_the_carrier": "By Löwdin's projections at x = 0.4 and one k-point, which can make like atoms differ, it has 18% on La1 (mostly d), 18% on La2 (mostly d), 14% on Cr1 (mostly d), 10% on La5 (mostly d), 9% on La3 (mostly d) and 8% on La4 (mostly d), and 6% on the half of the atoms that is furthest from the defect.", "bonds_and_near_distances_that_change_most_Å_from_-2_to_-3": ["O5–Cr1 3.041 → 2.485", "La3–Cr1 3.506 → 3.170", "La4–Cr1 3.526 → 3.191", "La1–O8 2.634 → 2.883", "La2–O6 2.922 → 3.142", "La2–O7 2.619 → 2.833"], "columns": "atom | place at x = 0, in Å from the defect's middle | move to x = 1, in Å | moments at x = 0 and 1, in μB | Bader charges likewise", "nearest_atoms": ["Cr1 | 0.00 0.00 0.00 | 0.45 -0.25 0.17 | 4.24 3.92 | 0.90 0.55", "O1 | -0.45 -1.98 -0.17 | 0.04 -0.06 0.15 | 0.06 0.04 | -1.43 -1.42", "O2 | 1.48 1.38 -0.16 | 0.09 -0.01 0.16 | 0.06 0.04 | -1.43 -1.42", "O3 | -2.22 1.28 -0.21 | -0.20 0.13 -0.04 | 0.03 0.02 | -1.41 -1.39", "O4 | -0.36 0.22 -2.83 | -0.10 0.07 -0.18 | 0.04 0.02 | -1.42 -1.42", "O5 | 1.83 -1.07 2.17 | -0.08 0.04 -0.03 | 0.04 0.04 | -1.47 -1.47", "La1 | -0.39 -2.11 -2.59 | 0.10 0.11 0.12 | 0.07 -0.05 | 2.10 2.00", "La2 | 1.64 1.40 -2.58 | -0.04 -0.14 0.12 | 0.07 -0.04 | 2.10 2.00", "La3 | 3.46 0.20 0.53 | 0.11 -0.04 0.00 | 0.07 0.01 | 2.11 2.07", "La4 | 1.56 -3.12 0.53 | 0.07 -0.08 0.00 | 0.07 0.01 | 2.12 2.07", "La5 | 3.57 -2.06 -2.56 | -0.06 0.03 0.06 | 0.01 -0.07 | 2.13 2.08", "O6 | -0.35 2.81 -4.19 | -0.04 0.09 -0.05 | 0.00 0.00 | -1.45 -1.45", "O7 | 3.56 2.47 -4.01 | 0.05 0.02 -0.03 | 0.00 0.00 | -1.47 -1.48", "O8 | -0.37 -4.31 -4.04 | 0.02 -0.07 -0.05 | 0.00 0.00 | -1.47 -1.48"]}, "curves_in_HSE06": {"columns": "x | Q in u½Å | the cell's energy in eV above its own minimum, of Cr_La(-2) | of Cr_La(-3). Brackets mark a point that the curve leaves out, as one charge's electrons are changing their state there or before it, and a dash one that wasn't obtained.", "points": ["-1.20 | -7.97 | 2.749 | –", "-1.01 | -6.68 | 1.512 | –", "-0.76 | -5.05 | 0.685 | –", "-0.46 | -3.03 | 0.197 | (0.901)", "0.00 | 0.00 | 0.000 | (0.631)", "0.20 | 1.32 | 0.028 | 0.450", "0.40 | 2.65 | 0.104 | 0.269", "0.60 | 3.97 | 0.224 | 0.125", "0.80 | 5.30 | 0.385 | 0.032", "1.00 | 6.62 | 0.592 | 0.000", "1.41 | 9.35 | 1.200 | 0.170", "1.76 | 11.63 | 1.983 | 0.647", "2.07 | 13.68 | 3.012 | 1.448", "2.36 | 15.63 | 4.382 | 2.644"]}, "host_crystal": {"primitive_cell_Å": ["3.9352 0.0000 0.0000", "-1.9676 3.4080 0.0000", "0.0000 0.0000 6.1270"], "supercell_matrix": [[2, 4, 0], [2, -2, 0], [-1, -2, -2]], "nearest_image_Å": 13.6, "means_over_directions_in_r²SCAN": {"optical_permittivity": 4.45, "static_permittivity": 26.2, "mean_longitudinal_optical_phonon_meV": 64}, "masses_of_one_band_and_valley_in_HSE06": {"electron": {"density_of_states": 1.0, "harmonic_mean": 1.0}, "hole": {"density_of_states": 2.3, "harmonic_mean": 1.9}}}, "notes_on_the_results": {"notes_with_values_in_HSE06_unless_they_name_another_method": ["Cr_La(-2) is never the lowest charge (a negative U), by at least 0.02 eV: -1 and -3 are equal at 4.74 eV from the valence band's edge.", "In the search for starts Cr_La(-2) had another spin within 0.1 eV, so its spin is undecided.", "In Cr_La(-3), Cr has left its site.", "In r²SCAN an atom ended over 0.25 Å from its start, so the values are for another structure than HSE06's.", "In r²SCAN an atom moves by over 0.6 Å, so one straight vibration describes the change only roughly."]}, "run_times": ["HSE06 relaxation and search for lower electronic states in our DFT code, 3 runs (120 atoms): 34 to 44 s each on one H100.", "HSE06 in our DFT code: both charges' relaxations, the points of both curves, and the searches for lower electronic states (120 atoms): 231 s on one H100.", "HSE06 relaxation of the perfect supercell, and band edges in the primitive cell, in our DFT code (120 atoms): 19 s on one H200.", "HSE06 electron–phonon couplings with the band edges in our DFT code (120 atoms): 243 s on one H100.", "DD-r²SCAN in our DFT code: both charges' relaxations, the points of both curves, and the searches for lower electronic states (120 atoms): 319 s on one H100.", "DD-r²SCAN relaxation of the perfect supercell, and band edges in the primitive cell, in our DFT code (120 atoms): 19 s on one H200.", "HISS in our DFT code: both charges' relaxations, the points of both curves, and the searches for lower electronic states (120 atoms): 379 s on one H100.", "HISS relaxation of the perfect supercell, and band edges in the primitive cell, in our DFT code (120 atoms): 31 s on one H200.", "r²SCAN in our DFT code: both charges' relaxations, the points of both curves, and the searches for lower electronic states (120 atoms): 956 s on 32 vCPUs (AMD EPYC).", "r²SCAN relaxation of the perfect supercell, and band edges in the primitive cell, in our DFT code (120 atoms): 18 s on 32 vCPUs (AMD EPYC)."]}